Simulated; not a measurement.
{"formula": "WNi3Pt12", "space_group": "P4/mmm", "property": "magnetic ground state among collinear orders", "method": {"name": "r²SCAN", "program": "dft", "known_error": "On metals of V to Ni other than oxides and halides in our tests, it told rightly whether a magnet has a net moment or is an antiferromagnet in 82 of 96, made strong magnets' net moments 14% too large on average, and gave moments to 13 of 22 that have no magnetic order. Its competing phases and elements may have used any of our builds. Put on one zero, their energies agreed within 0.13 meV per atom in nine of ten, but about one magnetic run in fifty ended in another state."}, "notes": ["The moments are spins alone, and a site's is that within a sphere whose radius is about 0.4 of its atom's shortest bond.", "A label such as Ni1 counts that element's sites, in the structure's order.", "The values with spin–orbit coupling rest on a further run, with no atom moved and the spins started along c. All the others leave it out.", "Plain r²SCAN's moments in the antiferromagnetic metals that we tested were about right where the measured ones are large, but 1 to 2 μB too high where those are about 2 μB or less. Plain r²SCAN also gives moments, small or large, to many metals that have no magnetic order."], "caution": "Some of these results are doubtful; see the notes after them.", "structure": {"cell": {"a": 3.888, "c": 15.405}, "sites": [["W", "1a", 0, 0, 0], ["Ni", "1b", 0, 0, 0.5], ["Ni", "2g", 0, 0, 0.2548], ["Pt", "1c", 0.5, 0.5, 0], ["Pt", "1d", 0.5, 0.5, 0.5], ["Pt", "2h", 0.5, 0.5, 0.2521], ["Pt", "4i", 0, 0.5, 0.1255], ["Pt", "4i", 0, 0.5, 0.3767]], "relaxed_in": "r²SCAN", "starting_structure": "a calculated one from the Alexandria database"}, "values": {"magnetic_order": "antiferromagnetic", "kind_of_order_is_decided_in_this_method": true, "net_moment_μB_per_formula_unit": 0.0, "site_moments_μB": {"W": [0.09, -0.09], "Ni1": [1.13, -1.13], "Ni2": [1.0, -1.0]}, "with_spin_orbit": {"sizes_of_spin_moments_μB": {"Ni": {"from": 0.97, "to": 1.09}}}, "without_it_on_the_same_k_points": {"sizes_of_spin_moments_μB": {"Ni": {"from": 1.0, "to": 1.13}}}, "list_of_orders": [{"order": "the ground state's order (spins opposed in all of the Ni1–Ni2 pairs at 3.77 Å, all of the Ni1–Ni1 pairs at 3.89 Å and none of the Ni2–Ni2 pairs at 7.88 Å)", "energy_meV_per_magnetic_atom": -14.9}, {"order": "spins opposed in all of the Ni1–Ni2 pairs at 3.77 Å, all of the Ni1–Ni1 pairs at 3.89 Å and all of the Ni2–Ni2 pairs at 7.88 Å", "energy_meV_per_magnetic_atom": -14.8}, {"order": "spins opposed in none of the Ni1–Ni2 pairs at 3.77 Å, half of the Ni1–Ni1 pairs at 3.89 Å and all of the Ni2–Ni2 pairs at 7.88 Å", "energy_meV_per_magnetic_atom": -3.1}, {"order": "parallel spins", "energy_meV_per_magnetic_atom": 0}]}, "ground_state": {"method": "r²SCAN", "program": "dft", "energy_above_hull_meV_per_atom": 40}, "notes_on_the_results": {"notes": ["By their coarse meshes of k-points, the list's energies can be several meV off.", "Spins are opposed in all of the Ni1–Ni2 pairs at 3.78 Å and in all of the Ni1–Ni1 pairs at 3.89 Å.", "This is the lowest state found from 14 collinear starts. The list's distances and energies, per Ni, are from rougher runs with fewer k-points, on the structure relaxed from parallel spins. With the two compared states relaxed and with the full k-points, this state lies 17.2 meV per Ni below parallel spins. The list leaves out further states, from −2.6 up."]}}